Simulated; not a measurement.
{"formula": "Ag2BeSnSe4", "space_group": "I-42m", "property": "point defect", "of": {"defect": "F on Se's site"}, "method": {"name": "r²SCAN+rVV10 supercell at one k-point, searched from several starting structures in PBEsol, corrected for its size, and set against HSE06's band edges", "program": "VASP 6.6.1, with our DFT code for the band edges and the permittivity, and pydefect 0.10.1 for the correction"}, "notes": ["Charges from +1 to −1 were calculated, in a supercell of 48 atoms whose images lie 10.8 Å apart. There, at one mean-value k-point, away from Γ, VASP relaxed eleven defect structures with PBEsol, and then, with r²SCAN+rVV10, the best at each charge that the defect held. A relaxation stops, often at its first step in the second functional, once it is predicted to gain under 4 meV more in the first or 8 meV in the second, and that gain is counted. One that runs out of steps may have up to 50 meV left. The size correction (after Kumagai and Oba) uses a static permittivity of 9.5 to 12.0 by axis, from our DFT code's perturbation theory with r²SCAN. That functional gives this crystal a direct gap of only 0.19 eV, so the permittivity is a rough one, from a coarse k-mesh that avoids the points of high symmetry.", "Only the nearest neighbours are listed, so longer bonds may be left out.", "The remaining notes are on the crystal's structure and ground state.", "The ground state's two gaps alone don't show whether spin–orbit coupling has inverted the bands.", "r²SCAN+rVV10 puts Cu's and Ag's filled d levels too high, so such a compound's gap is typically 0.6 to 1.1 eV too narrow, and can close."], "caution": "Some of these results are doubtful; see the notes after them.", "structure": {"cell": {"a": 5.52, "c": 12.643}, "sites": [["Ag", "4d", 0, 0.5, 0.25], ["Be", "2a", 0, 0, 0], ["Sn", "2b", 0, 0, 0.5], ["Se", "8i", 0.2254, 0.2254, 0.1116]], "relaxed_in": "r²SCAN+rVV10", "starting_structure": "a calculated one, made by putting other elements into a structure from the Materials Project or the Crystallography Open Database and relaxing it with the learned potential PET-OMat"}, "values": {"host_band_gap_eV": 0.72, "stable_charges": null, "transition_levels": [{"charges": "0/-1", "above_valence_band_eV": null, "below_conduction_band_eV": null}], "formation_energy_with_fermi_level_at_valence_band_top_eV": {"0": null, "-1": 1.68}, "formation_energy_with_fermi_level_in_mid_gap_eV": null, "growth_for_these_energies": {"favours_the_defect": "most", "chemical_potentials_from_elements_at_0_K_eV": {"F": -4.44, "Se": -0.19}, "in_equilibrium_with": ["the phases into which the crystal would decompose, in its place", "solid BeSe from the Materials Project", "solid SnSe₂ from the Materials Project", "solid Ag₈SnSe₆ from the Materials Project", "solid BeF₂ from the Materials Project", "solid AgSnSe₂ from the Materials Project"]}}, "ground_state": {"method": "r²SCAN+rVV10", "program": "our DFT code", "energy_above_hull_meV_per_atom": 54, "magnetic_order": "none"}, "notes_on_the_results": {"notes": ["Aligned by the mean electrostatic potential, HSE06's valence-band top lies 0.35 eV below r²SCAN+rVV10's, and its conduction-band bottom 0.22 eV above r²SCAN+rVV10's, whose gap is 0.15 eV with the supercell's settings. These values leave out spin–orbit coupling, which narrows the ground state's gap by 0.06 eV. Unless it is said below, a deep level stays put while those edges move, so its depth changes by that edge's shift.", "At a charge of −1, it has 1 Be at 1.47 Å and 1 Sn at 2.66 Å, where Se had 1 Be at 2.26 Å, 1 Sn at 2.57 Å and 2 Ag at 2.63 Å (of which 2 Ag are now 2.86 to 2.88 Å away), and lies 1.0 Å off the site, and 2 Ag atoms have moved 0.9 Å off their sites.", "These energies put the crystal 54 meV per atom above its competing phases of other formulas, so it is taken as level with them, which narrows the chemical potentials' range or fixes them.", "These further numbers aren't settled. A state at a charge of 0 isn't counted, since some of the charge is in a band. If it is counted, then by r²SCAN+rVV10's own states, at +1, 0 and −1, (0/−1) lies 0.06 eV above the valence-band top. A carrier in a wide orbital is counted from its band edge there, and moves with it from r²SCAN to HSE06. The energy of so spread a hole depends on the cell. At its one k-point, the perfect crystal's highest filled level lies 0.08 eV below the valence-band top.", "By a count of its electrons it could be a donor, but no run at a positive charge gave a state that is counted. r²SCAN's valence band lies above HSE06's, and may cover a donor level. So any level near that band may be wrong, and a positive charge may be stable. The hole at a charge of 0 may then be deep, so that charge's energy and levels aren't settled. That charge may be the lowest in mid-gap, so the energy there isn't settled.", "These numbers aren't settled, and are only for information. The charges that came out stable are 0 and −1. With the Fermi level at the valence-band top, the formation energy came out at 1.63 eV at a charge of 0. Counted from the valence-band top, the runs put the level (0/−1) at 0.05 eV. In mid-gap the formation energy came out at 1.32 eV.", "F₂ is taken as no richer than at 1000 K and 1 bar, and all else is at 0 K. No growth is in equilibrium with so unstable a crystal. Its own atoms' chemical potentials are on average 0.05 eV higher than those that are used, and one element's may be many times that, which would shift the formation energies, but not the levels."], "on_the_method": {"known_error": "Twenty donors' levels were 0.15 eV from measured ones on average, but the seven deeper than 0.1 eV were 0.4 off and the worst 1.4; formation energies were 0.5 eV off for Schottky and Frenkel pairs, nearly all in halides, and a like calculation of neutral oxygen vacancies was 0.8 eV off."}}, "run_times": {"this_property": ["Our DFT code, r²SCAN single point, 2 runs (8 atoms): 7 s (75 k-points) and 14 s (200 k-points) on 4 vCPUs (AMD EPYC).", "Our DFT code, r²SCAN single point with band energies, 3 runs (8 atoms, 147 k-points): from 9 s (bands at 3 k-points) to 18 s (bands at 70 k-points) on 4 vCPUs (AMD EPYC), summing to 37 s.", "Our DFT code, HSE06 single point with band energies, 2 runs (8 atoms, 75 k-points): 51 s (bands at 1 k-point) and 80 s (bands at 3 k-points) on 16 vCPUs (AMD EPYC).", "Our DFT code, HSE06 single point (8 atoms, 75 k-points): 19 s on 16 vCPUs (AMD EPYC).", "Our DFT code, r²SCAN single point with band energies (8 atoms, 147 k-points, bands at 4 k-points): 10 s on 4 vCPUs (Intel Xeon 6975P-C).", "Our DFT code, r²SCAN DFPT permittivity and Born charges with their ground state (8 atoms, 75 k-points): 32 min on 4 vCPUs (Intel Xeon Platinum 8124M).", "Our DFT code, r²SCAN DFPT Γ-point phonons with their ground state (8 atoms, 75 k-points): 54 min on 4 vCPUs (Intel Xeon 6975P-C).", "pydefect, finite-size charge corrections, 10 runs: 2 to 3 s each on 4 vCPUs (AMD EPYC), summing to 21 s.", "Its runs, timed or not, include those on the perfect crystal, and any on an element, but not those behind its hull of competing phases."]}}